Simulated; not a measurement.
{"formula": "Na4CP2O7·2H2O", "space_group": "P-4", "property": "pair of antisites", "of": {"defect": "C and O on each other's sites", "ends_as": "another defect, in which an exchanged atom lies far from the site that it was given", "charge": 0}, "method": {"name": "r²SCAN+rVV10 supercell, relaxed in a fixed cell", "program": "dft", "known_error": "It wasn't checked against measurement; in our tests larger cells changed it by up to 0.52 eV, and may change it by more where the two atoms aren't neighbours or leave their sites."}, "notes": ["Two nearby atoms of unlike elements, from among C and O, were exchanged in a supercell of 80 atoms that repeats every 10.5 Å, and all atoms were relaxed in the fixed cell.", "Only the neutral defect was calculated, though in a crystal with a gap a charged one may cost less.", "An element's sites are numbered in the order in which the structure lists them.", "The remaining notes are on the crystal's structure and ground state.", "The gap in r²SCAN+rVV10 is typically 20 to 30% too narrow, by our tests."], "caution": "Some of these results are doubtful; see the notes after them.", "structure": {"cell": {"a": 8.367, "c": 6.361}, "sites": [["Na", "4h", 0.0335, 0.3022, 0.1423], ["Na", "4h", 0.3176, 0.5739, 0.303], ["H", "4h", 0.071, 0.1823, 0.6994], ["H", "4h", 0.1495, 0.8243, 0.5018], ["C", "2g", 0, 0.5, 0.6437], ["P", "4h", 0.1699, 0.5924, 0.7929], ["O", "2g", 0, 0.5, 0.4499], ["O", "4h", 0.1111, 0.7672, 0.804], ["O", "4h", 0.158, 0.8198, 0.3494], ["O", "4h", 0.1749, 0.5137, 0.0073], ["O", "4h", 0.3195, 0.5726, 0.6631]], "relaxed_in": "r²SCAN+rVV10", "starting_structure": "a measured one from the Crystallography Open Database"}, "values": {"energy_to_exchange_two_nearby_atoms_eV": 2.92}, "ground_state": {"method": "r²SCAN+rVV10", "program": "dft", "energy_above_hull_meV_per_atom": 146, "magnetic_order": "none"}, "notes_on_the_results": {"notes": ["The cheapest pair is C–O3 (3.52 Å), whose exchange takes 2.92 eV.", "The exchanged C ends 2.3 Å from the site that it was given, so the energy is that of what the swap turns into, and not of a plain pair of antisites. The distances that shorten by 0.4 Å or more, to under 3.6 Å, are 1 C–C from 3.23 to 1.46 Å, 1 Na–O from 2.88 to 2.35 Å, 1 C–P from 3.75 to 1.87 Å, 1 Na–O from 2.88 to 2.46 Å, 1 Na–O from 3.32 to 2.52 Å, 1 H–Na from 3.94 to 2.31 Å and 42 more, which may include new bonds. In all, 3 H, 2 C and 2 O move by 0.6 to 2.3 Å.", "The crystal's gap in r²SCAN+rVV10 is 2.53 eV, and the swap leaves no level deep in it, and no free electrons or holes.", "A learned potential (PET-OMat) gave DFT its first guesses. It also pushed the atoms around this pair to look for other minima, and the lowest that it reached in that way led DFT to the form that counts. Also relaxed: C–O1 (1.23 Å), 0.77 eV higher. Further pairs were relaxed only with that potential, which puts C–O3 (3.23 Å), C–O5 (2.74 Å), C–O4 (2.74 Å) and C–O2 (2.63 Å) higher, though it can misrank them."]}, "run_times": {"this_property": ["The learned potential PET-OMat, relaxations of a supercell with an antisite pair (80 atoms, 6 defect positions): 5.1 min on 16 vCPUs (AMD EPYC).", "r²SCAN+rVV10 relaxation in a fixed cell, 6 runs (80 atoms, 2×2×2 k-mesh): from 32 s (9 steps) to 57 s (spin-polarised, 10 steps) on 16 vCPUs, summing to 4.1 min.", "r²SCAN+rVV10 single point, 8 runs: from 10 s (40 atoms, 54 k-points) to 45 s (80 atoms, 2×2×2 k-mesh, spin-polarised) on 16 vCPUs (AMD EPYC), summing to 4.1 min.", "r²SCAN+rVV10 single point (40 atoms, 16 k-points): 16 s on 4 vCPUs (AMD EPYC).", "Together these used 3.6 vCPU-hours.", "Its runs, timed or not, include those on the perfect crystal."]}}